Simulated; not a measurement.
{"material": "amorphous Al₅₀Zr₃₅Ba₁₅ oxide", "family": "optical oxide films and glasses", "design": {"base": "Al", "second": "Zr", "second_percent": 35, "third": "Ba", "third_percent": 15, "fourth": null, "fourth_percent": 0}, "nominal_atomic_percent": {"Al": 19.23, "Ba": 5.77, "O": 61.54, "Zr": 13.46}, "method": "The learned potential PET-MAD-S 1.6 cooled 6 melts of about 104 atoms (starting temperature 3800 to 4200 K) at 85 to 92 K/ps, with its pressure corrected to DFT's, to 45% of their starting temperature, and then to 300 K in a few ps. r²SCAN+rVV10 then relaxed each glass's atoms and volume at 0 K. Springs kept the hot anions from pairing. So fast a quench leaves more disorder than a real glass has, and the composition may really crystallise or unmix. VASP then calculated the cells in r²SCAN+rVV10 at one k-point, without spin. A cell counts as relaxed if no force is over 0.15 eV/Å. A learned potential proposes how the ions follow a strain or a field, and directions in which it slides are pinned. That can leave one cell's modulus a fifth too high. The moduli are Voigt's averages, an upper bound. Neighbours are counted within 1.32 times the cation's usual distance to its three nearest anions, and their means are over the cations. The mean bond length averages each kind of bond's median. The formation energy is from the elements' crystals and molecules, whose runs had their own cutoff and k-meshes, with no correction. The electrons' responses are plain r²SCAN's. The spectrum is of independent electrons on a finer mesh, with the empty bands raised by HSE06's shift. Tauc's line is fitted where α is 30,000 to 200,000 per cm, and no gap is given where it ends well below the cells' lowest transitions. The index is at 633 nm, from ε∞ in a finite field, with that spectrum's dispersion.", "check_against_measurements": {"summary": "Against measurements on dense films and bulk glasses of oxides and oxynitrides, this method's mean error, and its root-mean-square error in a change, were: density 1% low and 5% (45 cases); Young's modulus 18% low and 21% (29 cases); index 1% high and 3% (34 cases); dielectric constant κ 3% low and 37% (76 cases); Tauc gap 13% low and 23% (31 cases, and 1 with no value). Over amorphous materials of all sorts, they were 1% high and 2% for 50 bond lengths, and 1% high and 13% for 53 coordination numbers. No formation energy or thermal conductivity was compared.", "properties": {"density": {"bar": "met", "least_change_taken_as_resolved": "12%"}, "Young's modulus": {"bar": "missed, with an error in a change of 21% (23% among films), against a bar of 11% and 64% for predicting no change", "least_change_taken_as_resolved": "26%"}, "refractive index": {"bar": "missed, with an error in a change of 4.1% among films, against a bar of 3.5% and 19% for predicting no change", "least_change_taken_as_resolved": "7%"}, "dielectric constant κ": {"bar": "missed, with an error in a change of 37% (45% among films), against a bar of 15% and 90% for predicting no change", "least_change_taken_as_resolved": "57%"}, "Tauc gap": {"bar": "missed, with an error in a change of 23%, against a bar of 9% and 39% for predicting no change", "least_change_taken_as_resolved": "26%"}, "mean bond length": {"bar": "missed, with an error in a change of 2.7% among films, against a bar of 2% and 22% for predicting no change", "least_change_taken_as_resolved": "4%"}, "mean coordination number": {"bar": "missed, with an error in a change of 13% (15% among films), against a bar of 10% and 69% for predicting no change", "least_change_taken_as_resolved": "17%"}}}, "known_limit": "In the comparison with measurements, five of nine films with much La or Zr had a calculated κ of 1.6 to 1.8 times the measured one, though two of LaLuO₃ had a third too little. So a rise in κ that comes from adding either may not be real.", "density_g_per_cm3": {"mean": 4.461, "standard_error": 0.044, "cells": 6}, "youngs_modulus_gpa": {"mean": 114.441, "standard_error": 3.411, "cells": 6}, "refractive_index": {"mean": 1.887, "standard_error": 0.013, "cells": 4}, "static_dielectric_constant": {"mean": 14.334, "standard_error": 0.468, "cells": 4}, "tauc_gap_ev": {"mean": 5.463, "standard_error": 0.115, "cells": 4}, "mean_coordination": {"mean": 5.683, "standard_error": 0.086, "cells": 6}, "mean_bond_length_angstrom": {"mean": 2.171, "standard_error": 0.011, "cells": 6}, "formation_energy_ev_per_atom": {"mean": -3.406, "standard_error": 0.004, "cells": 6}, "reuss_lower_bound_on_youngs_modulus_gpa": 105.067, "neighbours": {"Al": {"O": {"number": 4.333, "median_distance_angstrom": 1.782}}, "Ba": {"O": {"number": 8.889, "median_distance_angstrom": 2.863}}, "O": {"Al": {"number": 1.354, "median_distance_angstrom": 1.782}, "Ba": {"number": 0.833, "median_distance_angstrom": 2.863}, "Zr": {"number": 1.365, "median_distance_angstrom": 2.133}}, "Zr": {"O": {"number": 6.238, "median_distance_angstrom": 2.133}}}, "spectrum": {"note": "Near and below the gap it includes the defect states that so fast a quench leaves.", "photon_energy_ev": [4.5, 5.0, 5.5, 6.0, 6.5, 7.0, 7.5, 8.0, 8.5], "epsilon_2": [0.0, 0.001, 0.059, 0.345, 1.165, 2.257, 2.96, 3.414, 3.618]}, "notes_on_the_results": {"remarks": ["HSE06's highest filled and lowest empty levels at Γ, which may be a defect's, lie 5.59, 5.10, 5.24, 5.21 eV apart in the cells. It puts the six levels on each side of the gap 1.15 eV further apart, on average, than r²SCAN does.", "Tauc's line is fitted to the cells' mean r²SCAN spectrum of independent electrons, raised by that much, where α is 30,000 to 200,000 cm⁻¹. α first reaches 10,000 cm⁻¹ at 5.60 eV and 100,000 cm⁻¹ at 6.30 eV.", "The cells' own indices are 1.854, 1.909, 1.881, 1.905, and those cells' mean density is 4.469 g/cm³."]}, "run_times": ["melt and quench on the learned potential PET-MAD-S 1.6 (with VASP's single points, to correct its pressure), 6 runs (104 atoms): 6,715 to 6,914 s each on 4 vCPUs (AMD EPYC).", "r²SCAN+rVV10 relaxation in VASP, 6 runs (104 atoms): 460 to 1,580 s each on 16 vCPUs (AMD EPYC).", "r²SCAN response to a field in VASP, 4 runs (104 atoms): 1,647 to 6,698 s each on 16 vCPUs (AMD EPYC).", "r²SCAN+rVV10 force constants in VASP, 4 runs (104 atoms): 618 to 877 s each on 16 vCPUs (AMD EPYC).", "r²SCAN+rVV10 elastic constants in VASP, 6 runs (104 atoms): 766 to 1,425 s each on 16 vCPUs (AMD EPYC, Intel Xeon).", "HSE06 levels in VASP, 4 runs (104 atoms): 321 to 384 s each on 16 vCPUs (AMD EPYC).", "r²SCAN optical spectrum in VASP, 4 runs (104 atoms): 806 to 1,556 s each on 16 vCPUs (AMD EPYC, Intel Xeon)."]}